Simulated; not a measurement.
{"step": "Al(C2H5)(Cp)* → Al(Cp)* + C2H5*", "abbreviations": {"Cp": "cyclopentadienyl, C5H5"}, "face": "NiAl(100)", "about": "Part of a network of reactions for the thermal atomic layer deposition of NiAl on itself. The slab was cut from the crystal at rev-vdW-DF2's lattice (a = 2.881 Å), and is 8.6 Å thick, with its lowest 57% of atoms held and Al outermost. In rev-vdW-DF2 its surface energy is 26% above that of the lowest face that was tried, (110), at chemical potentials midway between those of the film's equilibria with its two neighbouring solids. In rev-vdW-DF2's tests of this slab with Cl, CO and an adatom, a finer k-mesh than the energies' moved an energy of adsorption by up to 0.02 eV (1.4%), a wider cell (where the site was the same) by 0.007 eV (0.4%), and more held layers by 0.03 eV (1.9%), where the percentages are of those energies' mean size.", "method": "Plane-wave PAW DFT in our DFT code. rev-vdW-DF2 made the structures and vibrations, from starts that learned potentials proposed, and r²SCAN+rVV10, optB88-vdW and RPBE are single points on those structures. optB88-vdW is close kin to rev-vdW-DF2, so their agreement shows little, and RPBE has no dispersion, so it binds large fragments too weakly. A star marks what is adsorbed. Each fragment is alone in its cell on a clean face, where a film that grows is crowded and rough. Energies are electronic, with no zero-point energy unless they say so. The slab is Al48Ni36, with its lowest 48 atoms held, in a cell of 1.00 nm² by 27.5 Å, with a dipole correction. Its k-mesh is 2×2 shifted for structures and 3×3 shifted for energies, which are extrapolated from a Gaussian smearing of 0.2 eV. Each energy had a search for lower electronic states. rev-vdW-DF2's also tested for a magnet, and the other methods have spin only where it found one. Wavenumbers are with the slab held still, so by the reduced mass the stretch of a bond to one of its atoms is too low, by up to about half where that atom is much the lighter. Reactants and products are each at their lowest found, and apart, from runs that aren't among those timed here. Atoms count as bonded within 1.22 times the sum of their covalent radii plus 0.1 Å, and hollows of different stacking aren't told apart.", "search": "The learned potential PET-MAD began 18 scans and 40 guesses with the bonds half made, and refined the lowest, which it also tried at 24 other places. Another learned potential climbed from 32 copies of the lowest tops. DFT tried 2 of the lowest paths, and a lower one may exist. Moves between sites and conformers are taken to be faster than the step. One calculator jumped between all these structures, which is the likely cause of any warning on its trajectory's energy.", "known_errors": ["Against 15 barriers of small molecules on Ru, Rh, Ir and NiAl, derived from measurements (three are those of functionals that match molecular beams, one of them RPBE), the mean absolute error was 0.41 eV (46% of the mean size) in rev-vdW-DF2, 0.50 (55%) in r²SCAN+rVV10, 0.35 (39%) in optB88-vdW and 0.16 (18%) in RPBE. On average rev-vdW-DF2 put the 7 from the gas 0.56 eV (77%) too low, the 5 splittings on the surface 0.29 eV (31%) too low and the 3 recombinations 0.28 eV (22%) too high. In rev-vdW-DF2, 29 differences between them of over 0.2 eV (0.87 on average) were 58% off, and 86% had the right sign. So rev-vdW-DF2 missed our pass mark (0.2 eV and 25%, with differences under 50% off and 85% right in sign). RPBE met it. Trends between faces are barely tested. No measured case had a halogen, a precursor or a large ligand, or was on Mo or a silicide.", "In all 26 whole reactions that were checked against tabulated enthalpies (of metal halides, carbonyls and RuO₄), all four methods put the way from the gaseous precursor to the film too far uphill, by a mean 1.6 to 1.9 eV a molecule (47% to 57% of the mean size). Their spread doesn't show this error, and how it's shared among the steps is unknown.", "A random 162 steps were searched again on PET-MAD alone, about three times as hard and from another seed. In rev-vdW-DF2 its top was over 0.1 eV lower (about 14% of a typical barrier) in 24, and that much higher in 11. Only 10 of the lower ones were converged saddles that lead to the products, and those were at most 0.5 eV lower.", "As a test of the program alone, VASP made r²SCAN+rVV10 single points on the same structures for 1099 steps of smaller fragments without spin. Its barriers differed from our DFT code's by a mean 0.004 eV (0.6% of their mean size), and by at most 0.03."], "outcome": "The top is a saddle that was converged on DFT's forces, with a negative curvature along its mode. DFT relaxations from its two sides gave the structures before and after it. Those could stop at 0.05 eV/Å, so either may be a shelf and no true minimum.", "top_above_the_reactants_eV": {"rev-vdW-DF2": 0.61, "r²SCAN+rVV10": 0.49, "optB88-vdW": 0.69, "RPBE": 0.94, "range": "0.45 eV, 66% of their mean size (0.20 eV without RPBE)"}, "reaction_energy_eV": {"rev-vdW-DF2": -0.41, "r²SCAN+rVV10": -0.48, "optB88-vdW": -0.38, "RPBE": -0.26, "range": "0.22 eV, 58% of their mean size (0.10 eV without RPBE)", "signs": "agree"}, "rates": {"about": "By transition-state theory, at kT/h over the highest in free energy of the top and the two sides, with no tunnelling, diffusion or count of equivalent paths. Where two fragments meet, a constant is per site, and is to be multiplied by both coverages. The adsorbate's atoms vibrate harmonically on a rigid slab, with imaginary modes and those under 50 cm⁻¹ raised to that, which understates the entropy of what is loosely bound.", "°C": [200, 300, 400], "forward": {"rev-vdW-DF2_zero_point_change_to_the_top_eV": -0.03, "rev-vdW-DF2_prefactor_over_the_top_at_300_°C_per_s": "1.1e+12", "log10_rate_constant_per_s": {"rev-vdW-DF2": [5.8, 6.9, 7.7], "r²SCAN+rVV10": [7.0, 7.9, 8.5], "optB88-vdW": [4.9, 6.2, 7.1], "RPBE": [2.2, 3.9, 5.2], "range": [4.8, 4.0, 3.3], "range_without_RPBE": [2.1, 1.7, 1.4]}}, "backward": {"rev-vdW-DF2_zero_point_change_to_the_top_eV": -0.03, "rev-vdW-DF2_prefactor_over_the_top_at_300_°C_per_s": "1.9e+12", "log10_rate_constant_per_s": {"rev-vdW-DF2": [1.7, 3.6, 4.9], "r²SCAN+rVV10": [2.2, 4.0, 5.2], "optB88-vdW": [1.2, 3.1, 4.5], "RPBE": [-0.3, 1.9, 3.5], "range": [2.5, 2.1, 1.7], "range_without_RPBE": [1.0, 0.9, 0.7]}}}, "in_rev-vdW-DF2": {"apart": {"Al(C2H5)(Cp)*": "Al to 2 Al; C to 1 Al (×4)", "Al(Cp)*": "Al to 4 Al; C to 1 Al (×4)", "C2H5*": "C to 1 Al"}, "along_the_path": {"before": {"eV_against_the_top_on_the_structures_mesh": -0.64, "parting_Al1–C2_Å": 2.2, "bonded": "Al to 4 Al; C to 1 Al (×5)"}, "top": {"eV_against_the_top_on_the_structures_mesh": 0.0, "parting_Al1–C2_Å": 3.56, "bonded": "Al to 4 Al and 1 Ni; C to 2 Al; C to 1 Al (×4)"}, "after": {"eV_against_the_top_on_the_structures_mesh": -0.84, "parting_Al1–C2_Å": 4.75, "bonded": "Al to 4 Al; C to 1 Al (×5)"}}, "at_the_top": {"bonds_to_the_slab_Å": {"Al1–Al(s)": [2.5, 2.73, 2.78, 3.0], "Al1–Ni(s)": [2.87], "C2–Al(s)": [2.2, 2.36], "C9–Al(s)": [2.03], "C11–Al(s)": [2.06], "C15–Al(s)": [2.1], "C17–Al(s)": [2.05]}, "own_bonds_Å": {"C2–C5": 1.54, "C9–C11": 1.56, "Al1–C13": 1.98, "C11–C13": 1.53, "Al1–C15": 2.54, "C13–C15": 1.53, "C9–C17": 1.57, "C15–C17": 1.56}, "bader_charge_e": -3.27, "bader_charges_e": {"Al1": 0.65, "C2": -0.76, "C5": 0.02, "C9": -0.61, "C11": -0.58, "C13": -0.61, "C15": -0.64, "C17": -0.6}, "work_function_eV": {"clean": 4.22, "with_it": 3.97}, "d_band_centre_of_the_bonded_atoms_when_clean_eV": -1.98, "largest_move_of_a_slab_atom_Å": 0.28, "wavenumbers_cm-1": "163i 95 121 140 155 165 183 189 215 222 262 298 362 405 444 479 531 640 662 689 788 828 855 881 883 915 936 947 952 977 979 994 1017 1122 1127 1146 1177 1182 1188 1214 1353 1358 1418 1434 2669 2892 2906 2921 2925 2950 2953 2957 2965 2977", "structure_Å": "Al1 0.00 0.00 1.72; C2 -2.71 -2.30 1.90; H3 -1.69 -2.57 2.19; H4 -3.25 -3.28 2.04; C5 -3.34 -1.31 2.90; H6 -2.61 -0.55 3.20; H7 -4.20 -0.77 2.47; H8 -3.69 -1.82 3.82; C9 2.70 -3.01 1.86; H10 3.01 -3.63 2.72; C11 1.21 -2.57 1.99; H12 0.60 -3.31 2.54; C13 1.26 -1.20 2.68; H14 1.30 -1.23 3.78; C15 2.47 -0.53 2.02; H16 2.87 0.33 2.58; C17 3.52 -1.68 1.83; H18 4.21 -1.66 2.69; Ni(s) 0.05 -0.34 -1.13; Al(s) -2.03 -0.91 0.12; Al(s) 0.58 -2.42 0.04; Al(s) -0.25 1.88 0.10; Al(s) 2.20 0.06 0.02; Al(s) -3.40 -3.10 -0.02; Al(s) 2.99 -3.94 0.07; Al(s) 4.51 -1.52 0.04"}}, "doubts": ["Some of these results are doubtful; see the notes after them."], "notes_on_the_results": {"doubts": ["Al(C2H5)(Cp)* has a ring that lies on the slab, and holds its Al by only one carbon, so it's well on the way to splitting.", "Al(Cp)* has a ring that lies on the slab, and holds its Al by only one carbon, so it's well on the way to splitting."]}, "run_times": ["a search for a fragment's poses with the learned potential PET-MAD (102 atoms): 1,190 s on 16 vCPUs (AMD EPYC).", "a search for a step's saddles with the learned potential PET-MAD (102 atoms): 1,505 s on 16 vCPUs (Intel Xeon).", "rev-vdW-DF2 search for a saddle and its ends in our DFT code, with the learned potential PET-MAD choosing the steps, 2 runs (102 atoms): 500 to 914 s each on 16 vCPUs (Intel Xeon).", "rev-vdW-DF2 relaxation of a slab in our DFT code (84 atoms): 53 s on 16 vCPUs (Intel Xeon).", "rev-vdW-DF2 single point on a slab in our DFT code, with a search for lower electronic states, 3 runs (84 to 102 atoms): 37 to 353 s each on 16 vCPUs (AMD EPYC, Intel Xeon).", "r²SCAN+rVV10 single point on a slab in our DFT code, with a search for lower electronic states, 2 runs (84 to 102 atoms): 130 to 135 s each on 16 vCPUs (AMD EPYC).", "optB88-vdW single point on a slab in our DFT code, with a search for lower electronic states, 2 runs (84 to 102 atoms): 55 to 73 s each on 16 vCPUs (AMD EPYC, Intel Xeon).", "RPBE single point on a slab in our DFT code, with a search for lower electronic states, 2 runs (84 to 102 atoms): 44 to 55 s each on 16 vCPUs (AMD EPYC, Intel Xeon).", "searches for saddles and their ends with a learned potential, and not DFT (102 atoms): 26 s on one shared H100.", "rev-vdW-DF2 force constants of an adsorbate by finite differences in our DFT code, 3 runs (102 atoms): 496 to 1,343 s each on 16 vCPUs (AMD EPYC, Intel Xeon)."]}